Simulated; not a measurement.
{"formula": "Rb3In2Sb3", "space_group": "Cmcm", "property": "electric field gradients and quadrupole couplings", "method": {"name": "r²SCAN+rVV10", "program": "dft", "known_error": "In our tests on 74 crystals, 83 quadrupole couplings of various elements lay typically 10% from the measured ones, and within 25% four times in five, though small ones can be far off."}, "notes": ["The gradients are for atoms at rest. Vzz is the tensor's principal value of largest size. A coupling is the size of eQVzz/h, for the isotope's tabulated quadrupole moment Q (Stone, IAEA, INDC(NDS)-0833, 2021). A site's number counts its element's sites in the structure's order.", "Spin–orbit coupling is left out, which can move the gradients at and beside In and Sb. In our tests it moved some heavy elements' by next to nothing, and Bi's in Bi₂Se₃ by over half."], "caution": "The crystal's structure or ground state is in some doubt; see the notes after the results.", "structure": {"cell": {"a": 4.801, "b": 14.681, "c": 16.613}, "sites": [["Rb", "4c", 0, 0.1466, 0.25], ["Rb", "8f", 0, 0.4418, 0.1094], ["In", "8f", 0, 0.2572, 0.595], ["Sb", "4c", 0, 0.837, 0.25], ["Sb", "8f", 0, 0.1385, 0.0462]], "relaxed_in": "r²SCAN+rVV10", "starting_structure": "a calculated one from the Alexandria database"}, "values": {"sites": {"Rb1": {"Vzz_1e21_V_per_m2": -4.38, "asymmetry": 0.72, "isotope": "87Rb", "quadrupole_coupling_size_MHz": 14.1, "highest_NQR_line_MHz": 7.65}, "Rb2": {"Vzz_1e21_V_per_m2": 4.1, "asymmetry": 0.06, "isotope": "87Rb", "quadrupole_coupling_size_MHz": 13.2, "highest_NQR_line_MHz": 6.62}, "In": {"Vzz_1e21_V_per_m2": 2.96, "asymmetry": 0.37, "isotope": "115In", "quadrupole_coupling_size_MHz": 55.3, "highest_NQR_line_MHz": 9.11}, "Sb1": {"Vzz_1e21_V_per_m2": -41.2, "asymmetry": 0.45, "Vzz_axis": "along a", "isotope": "121Sb", "quadrupole_coupling_size_MHz": 541, "highest_NQR_line_MHz": 157}, "Sb2": {"Vzz_1e21_V_per_m2": -15.2, "asymmetry": 0.29, "Vzz_axis": "at 44° to its shortest bond (to In)", "isotope": "121Sb", "quadrupole_coupling_size_MHz": 199, "highest_NQR_line_MHz": 58.7}}}, "ground_state": {"method": "r²SCAN+rVV10", "program": "dft", "energy_above_hull_meV_per_atom": 23, "magnetic_order": "none"}, "notes_on_the_results": {"notes": ["By Löwdin's projections, Sb1's p orbital along the axis of Vzz holds 1.68 electrons, and the two across it 1.20 each on average; Sb2's p orbital along the axis of Vzz holds 1.43 electrons, and the two across it 1.22 each on average. These counts move charge from anions to cations, so they compare only between sites with like neighbours, and to about 0.03 electron. In our tests such counts followed large changes of a gradient, but not always those of about 10%.", "The remaining notes are on the crystal's structure and ground state.", "In r²SCAN+rVV10, a gap as narrow as this crystal's is often half the real one, or less."]}, "run_times": {"this_property": ["r²SCAN+rVV10 single point with electric field gradients (16 atoms, 80 k-points): 26 s on 16 vCPUs (Intel Xeon).", "r²SCAN+rVV10 single point (16 atoms, 80 k-points): 20 s on 16 vCPUs (Intel Xeon).", "Together these used 12 vCPU-minutes."]}}